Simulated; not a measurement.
{"series": "The ions of Re(O)X, in the gas", "what_changes": "the ligand X", "about": "These values are gathered from the members' own records, and the series may have further members that aren't given here. A pair of members is compared in the methods that have both. The methods disagree on it if two put it in opposite orders, each by more than any stated margin, and it's otherwise too close to tell if one is within that margin. Signs are counted likewise. A percentage is null where the mean size is within the margin. Agreement between methods doesn't show that they're right.", "quantities": [{"quantity": "the vertical ionisation energy, in eV", "methods_and_checks": ["Single points in PySCF, in a triple-zeta basis with diffuse functions (quadruple zeta for CCSD(T)), on ωB97X-D3(BJ) structures, with a shared spin–orbit shift and, unless the value is vertical, zero-point energy. A member may never have been made. The check that follows covers only the members that are marked as within it. On 24 measured vertical ionisation energies of transition metals' compounds (d⁰ and d¹⁰ halides and oxides, metallocenes and two carbonyls), ωB97M-V is off by a mean of 0.22 eV (2.3%), which passes the limit of 5% that was set beforehand, as do its trends."], "members": [{"member": "Re(O)H (X = H)", "note": "The methods disagree on the spin of Re(O)H: the quintet is lower in PBE0-D3(BJ) and r²SCAN-D4, by up to 0.09 eV. The relaxed Re(O)H is taken as the triplet in every method.", "ωB97M-V": 8.89, "PBE0-D3(BJ)": 8.72, "r²SCAN-D4": 8.73, "B2GP-PLYP-D3(BJ)": 9.03, "CCSD(T)": 8.78}, {"member": "Re(O)Me (X = Me)", "note": "It's within the check.", "ωB97M-V": 8.46, "PBE0-D3(BJ)": 8.25, "r²SCAN-D4": 8.22, "B2GP-PLYP-D3(BJ)": 8.55, "CCSD(T)": 8.37}, {"member": "ReOF (X = F)", "ωB97M-V": 9.34, "PBE0-D3(BJ)": 9.13, "r²SCAN-D4": 9.08, "B2GP-PLYP-D3(BJ)": 9.31, "CCSD(T)": 9.13}, {"member": "ReOCl (X = Cl)", "ωB97M-V": 9.14, "PBE0-D3(BJ)": 8.93, "r²SCAN-D4": 8.87, "B2GP-PLYP-D3(BJ)": 9.12, "CCSD(T)": 8.97}, {"member": "ReOBr (X = Br)", "ωB97M-V": 8.98, "PBE0-D3(BJ)": 8.75, "r²SCAN-D4": 8.68, "B2GP-PLYP-D3(BJ)": 8.92, "CCSD(T)": 8.8}, {"member": "ReO(NH2) (X = NH2, amido)", "ωB97M-V": 8.12, "PBE0-D3(BJ)": 7.88, "r²SCAN-D4": 7.81, "B2GP-PLYP-D3(BJ)": 7.9, "CCSD(T)": 7.92}, {"member": "ReO(NMe2) (X = NMe2, dimethylamido)", "ωB97M-V": 7.54, "PBE0-D3(BJ)": 7.26, "r²SCAN-D4": 7.18, "B2GP-PLYP-D3(BJ)": 7.37, "CCSD(T)": 7.35}, {"member": "ReO(OH) (X = OH, hydroxo)", "ωB97M-V": 8.63, "PBE0-D3(BJ)": 8.37, "r²SCAN-D4": 8.3, "B2GP-PLYP-D3(BJ)": 8.48, "CCSD(T)": 8.4}, {"member": "ReO(OMe) (X = OMe, methoxo)", "ωB97M-V": 8.31, "PBE0-D3(BJ)": 8.0, "r²SCAN-D4": 7.9, "B2GP-PLYP-D3(BJ)": 8.1, "CCSD(T)": 8.06}], "agreement": {"margin": 0.05, "all methods": {"on_each_member's_sign": {"agree": 9, "disagree": 0}, "on_each_pair's_order": {"agree": 34, "disagree": 2}}, "PBE0-D3(BJ) against ωB97M-V": {"on_each_member's_sign": {"agree": 9, "disagree": 0}, "on_each_pair's_order": {"agree": 35, "disagree": 0, "too_close_to_tell": 1}, "mean_difference": -0.236, "mean_absolute_difference_as_percent_of_the_mean_size": 2.7, "mean_absolute_difference_in_changes_between_members_as_percent_of_their_mean_size": 7.5}, "r²SCAN-D4 against ωB97M-V": {"on_each_member's_sign": {"agree": 9, "disagree": 0}, "on_each_pair's_order": {"agree": 35, "disagree": 0, "too_close_to_tell": 1}, "mean_difference": -0.293, "mean_absolute_difference_as_percent_of_the_mean_size": 3.4, "mean_absolute_difference_in_changes_between_members_as_percent_of_their_mean_size": 12.8}, "B2GP-PLYP-D3(BJ) against ωB97M-V": {"on_each_member's_sign": {"agree": 9, "disagree": 0}, "on_each_pair's_order": {"agree": 34, "disagree": 2}, "mean_difference": -0.07, "mean_absolute_difference_as_percent_of_the_mean_size": 1.4, "mean_absolute_difference_in_changes_between_members_as_percent_of_their_mean_size": 22.9}, "CCSD(T) against ωB97M-V": {"on_each_member's_sign": {"agree": 9, "disagree": 0}, "on_each_pair's_order": {"agree": 34, "disagree": 0, "too_close_to_tell": 2}, "mean_difference": -0.181, "mean_absolute_difference_as_percent_of_the_mean_size": 2.1, "mean_absolute_difference_in_changes_between_members_as_percent_of_their_mean_size": 9.1}}}, {"quantity": "the adiabatic ionisation energy, in eV", "methods_and_checks": ["Single points in PySCF, in a triple-zeta basis with diffuse functions (quadruple zeta for CCSD(T)), on ωB97X-D3(BJ) structures, with a shared spin–orbit shift and, unless the value is vertical, zero-point energy. A member may never have been made. Each ion has the lowest form that any start reached. Other isomers weren't searched for, and may lie lower. The check that follows covers only the members that are marked as within it. On 23 measured adiabatic ionisation energies of transition metals' compounds (small oxides, carbonyls, Cp compounds and three monofluorides), ωB97M-V is off by a mean of 0.22 eV (2.9%), which passes the limit of 5% that was set beforehand, as do its trends."], "members": [{"member": "Re(O)H (X = H)", "note": "The methods disagree on the spin of Re(O)H: the quintet is lower in PBE0-D3(BJ) and r²SCAN-D4, by up to 0.09 eV. The relaxed Re(O)H is taken as the triplet in every method. The methods disagree on the spin of Re(O)H⁺: the quartet is lower in PBE0-D3(BJ) and r²SCAN-D4, by up to 0.06 eV. The relaxed Re(O)H⁺ is taken as the doublet in every method.", "ωB97M-V": 8.59, "PBE0-D3(BJ)": 8.59, "r²SCAN-D4": 8.63, "B2GP-PLYP-D3(BJ)": 8.42, "CCSD(T)": 8.49}, {"member": "Re(O)Me (X = Me)", "note": "The doublet of Re(O)Me⁺ lies too close to its quartet to be sure of its spin.", "ωB97M-V": 8.42, "PBE0-D3(BJ)": 8.21, "r²SCAN-D4": 8.18, "B2GP-PLYP-D3(BJ)": 8.48, "CCSD(T)": 8.35}, {"member": "ReOF (X = F)", "ωB97M-V": 9.28, "PBE0-D3(BJ)": 9.07, "r²SCAN-D4": 9.03, "B2GP-PLYP-D3(BJ)": 9.21, "CCSD(T)": 9.11}, {"member": "ReOCl (X = Cl)", "ωB97M-V": 9.1, "PBE0-D3(BJ)": 8.89, "r²SCAN-D4": 8.84, "B2GP-PLYP-D3(BJ)": 9.06, "CCSD(T)": 8.97}, {"member": "ReOBr (X = Br)", "ωB97M-V": 8.93, "PBE0-D3(BJ)": 8.71, "r²SCAN-D4": 8.66, "B2GP-PLYP-D3(BJ)": 8.87, "CCSD(T)": 8.79}, {"member": "ReO(NH2) (X = NH2, amido)", "ωB97M-V": 8.08, "PBE0-D3(BJ)": 7.85, "r²SCAN-D4": 7.79, "B2GP-PLYP-D3(BJ)": 7.89, "CCSD(T)": 7.93}, {"member": "ReO(NMe2) (X = NMe2, dimethylamido)", "ωB97M-V": 7.47, "PBE0-D3(BJ)": 7.21, "r²SCAN-D4": 7.14, "B2GP-PLYP-D3(BJ)": 7.28, "CCSD(T)": 7.33}, {"member": "ReO(OH) (X = OH, hydroxo)", "ωB97M-V": 8.56, "PBE0-D3(BJ)": 8.31, "r²SCAN-D4": 8.26, "B2GP-PLYP-D3(BJ)": 8.41, "CCSD(T)": 8.39}, {"member": "ReO(OMe) (X = OMe, methoxo)", "ωB97M-V": 8.21, "PBE0-D3(BJ)": 7.93, "r²SCAN-D4": 7.84, "B2GP-PLYP-D3(BJ)": 8.0, "CCSD(T)": 8.02}], "agreement": {"margin": 0.05, "all methods": {"on_each_member's_sign": {"agree": 9, "disagree": 0}, "on_each_pair's_order": {"agree": 31, "disagree": 2, "too_close_to_tell": 3}}, "PBE0-D3(BJ) against ωB97M-V": {"on_each_member's_sign": {"agree": 9, "disagree": 0}, "on_each_pair's_order": {"agree": 35, "disagree": 0, "too_close_to_tell": 1}, "mean_difference": -0.208, "mean_absolute_difference_as_percent_of_the_mean_size": 2.4, "mean_absolute_difference_in_changes_between_members_as_percent_of_their_mean_size": 11.5}, "r²SCAN-D4 against ωB97M-V": {"on_each_member's_sign": {"agree": 9, "disagree": 0}, "on_each_pair's_order": {"agree": 33, "disagree": 0, "too_close_to_tell": 3}, "mean_difference": -0.252, "mean_absolute_difference_as_percent_of_the_mean_size": 3.1, "mean_absolute_difference_in_changes_between_members_as_percent_of_their_mean_size": 17.1}, "B2GP-PLYP-D3(BJ) against ωB97M-V": {"on_each_member's_sign": {"agree": 9, "disagree": 0}, "on_each_pair's_order": {"agree": 33, "disagree": 2, "too_close_to_tell": 1}, "mean_difference": -0.113, "mean_absolute_difference_as_percent_of_the_mean_size": 1.5, "mean_absolute_difference_in_changes_between_members_as_percent_of_their_mean_size": 15.9}, "CCSD(T) against ωB97M-V": {"on_each_member's_sign": {"agree": 9, "disagree": 0}, "on_each_pair's_order": {"agree": 34, "disagree": 0, "too_close_to_tell": 2}, "mean_difference": -0.14, "mean_absolute_difference_as_percent_of_the_mean_size": 1.6, "mean_absolute_difference_in_changes_between_members_as_percent_of_their_mean_size": 6.5}}}, {"quantity": "the adiabatic electron affinity, in eV", "methods_and_checks": ["Single points in PySCF, in a triple-zeta basis with diffuse functions (quadruple zeta for CCSD(T)), on ωB97X-D3(BJ) structures, with a shared spin–orbit shift and, unless the value is vertical, zero-point energy. A member may never have been made. Each ion has the lowest form that any start reached. Other isomers weren't searched for, and may lie lower. The check that follows covers only the members that are marked as within it. On 36 measured adiabatic electron affinities of transition metals' compounds (mostly oxides and carbonyls, with only two halides), ωB97M-V is off by a mean of 0.20 eV (9.8%), which passes the limit of 12% that was set beforehand, as do its trends."], "members": [{"member": "Re(O)H (X = H)", "note": "The methods disagree on the spin of Re(O)H: the quintet is lower in PBE0-D3(BJ) and r²SCAN-D4, by up to 0.09 eV. The relaxed Re(O)H is taken as the triplet in every method.", "ωB97M-V": 1.35, "PBE0-D3(BJ)": 1.29, "r²SCAN-D4": 1.29, "B2GP-PLYP-D3(BJ)": 1.18, "CCSD(T)": 1.3}, {"member": "Re(O)Me (X = Me)", "note": "The methods disagree on the spin of Re(O)Me⁻: the doublet is lower in r²SCAN-D4 and B2GP-PLYP-D3(BJ), by up to 0.05 eV. The relaxed Re(O)Me⁻ is taken as the quartet in every method.", "ωB97M-V": 1.09, "PBE0-D3(BJ)": 1.01, "r²SCAN-D4": 0.96, "B2GP-PLYP-D3(BJ)": 0.94, "CCSD(T)": 1.08}, {"member": "ReOF (X = F)", "ωB97M-V": 2.23, "PBE0-D3(BJ)": 2.14, "r²SCAN-D4": 2.07, "B2GP-PLYP-D3(BJ)": 2.28, "CCSD(T)": 2.32}, {"member": "ReOCl (X = Cl)", "ωB97M-V": 2.13, "PBE0-D3(BJ)": 1.99, "r²SCAN-D4": 1.94, "B2GP-PLYP-D3(BJ)": 2.14, "CCSD(T)": 2.22}, {"member": "ReOBr (X = Br)", "ωB97M-V": 2.16, "PBE0-D3(BJ)": 2.01, "r²SCAN-D4": 1.97, "B2GP-PLYP-D3(BJ)": 2.14, "CCSD(T)": 2.23}, {"member": "ReO(NH2) (X = NH2, amido)", "note": "The quartet of ReO(NH2)⁻ lies too close to its doublet to be sure of its spin.", "ωB97M-V": 1.4, "PBE0-D3(BJ)": 1.33, "r²SCAN-D4": 1.3, "B2GP-PLYP-D3(BJ)": 1.44, "CCSD(T)": 1.51}, {"member": "ReO(NMe2) (X = NMe2, dimethylamido)", "ωB97M-V": 1.24, "PBE0-D3(BJ)": 1.17, "r²SCAN-D4": 1.14, "B2GP-PLYP-D3(BJ)": 1.24, "CCSD(T)": 1.33}, {"member": "ReO(OH) (X = OH, hydroxo)", "ωB97M-V": 1.68, "PBE0-D3(BJ)": 1.63, "r²SCAN-D4": 1.59, "B2GP-PLYP-D3(BJ)": 1.74, "CCSD(T)": 1.8}, {"member": "ReO(OMe) (X = OMe, methoxo)", "ωB97M-V": 1.62, "PBE0-D3(BJ)": 1.57, "r²SCAN-D4": 1.54, "B2GP-PLYP-D3(BJ)": 1.64, "CCSD(T)": 1.72}], "agreement": {"margin": 0.05, "all methods": {"on_each_member's_sign": {"agree": 9, "disagree": 0}, "on_each_pair's_order": {"agree": 32, "disagree": 1, "too_close_to_tell": 3}}, "PBE0-D3(BJ) against ωB97M-V": {"on_each_member's_sign": {"agree": 9, "disagree": 0}, "on_each_pair's_order": {"agree": 34, "disagree": 0, "too_close_to_tell": 2}, "mean_difference": -0.0844, "mean_absolute_difference_as_percent_of_the_mean_size": 5.1, "mean_absolute_difference_in_changes_between_members_as_percent_of_their_mean_size": 8.1}, "r²SCAN-D4 against ωB97M-V": {"on_each_member's_sign": {"agree": 9, "disagree": 0}, "on_each_pair's_order": {"agree": 33, "disagree": 0, "too_close_to_tell": 3}, "mean_difference": -0.122, "mean_absolute_difference_as_percent_of_the_mean_size": 7.4, "mean_absolute_difference_in_changes_between_members_as_percent_of_their_mean_size": 11.1}, "B2GP-PLYP-D3(BJ) against ωB97M-V": {"on_each_member's_sign": {"agree": 9, "disagree": 0}, "on_each_pair's_order": {"agree": 33, "disagree": 1, "too_close_to_tell": 2}, "mean_difference": -0.0178, "mean_absolute_difference_as_percent_of_the_mean_size": 3.5, "mean_absolute_difference_in_changes_between_members_as_percent_of_their_mean_size": 18.1}, "CCSD(T) against ωB97M-V": {"on_each_member's_sign": {"agree": 9, "disagree": 0}, "on_each_pair's_order": {"agree": 33, "disagree": 0, "too_close_to_tell": 3}, "mean_difference": 0.0678, "mean_absolute_difference_as_percent_of_the_mean_size": 4.9, "mean_absolute_difference_in_changes_between_members_as_percent_of_their_mean_size": 12.0}}}, {"quantity": "the peak of the total cross section for ionisation by electrons, in Å²", "methods_and_checks": ["The binary-encounter-Bethe (BEB) model, on PySCF's Hartree–Fock orbitals with its threshold moved to DFT's ionisation energy, or on G₀W₀'s levels from ωB97X-D3(BJ). Both have core potentials beyond Ne. On 1 measured peak cross section of a transition metal's compound, BEB on Hartree–Fock's levels is off by 0.30 Å² (2.0%), but that is too few to judge."], "members": [{"member": "Re(O)H (X = H)", "note": "The methods disagree on the spin of Re(O)H: the quintet is lower in PBE0-D3(BJ) and r²SCAN-D4, by up to 0.09 eV. The relaxed Re(O)H is taken as the triplet in every method.", "BEB on Hartree–Fock's levels": 6.85, "BEB on G₀W₀'s levels": 8.06}, {"member": "Re(O)Me (X = Me)", "BEB on Hartree–Fock's levels": 9.31, "BEB on G₀W₀'s levels": 11.0}, {"member": "ReOF (X = F)", "BEB on Hartree–Fock's levels": 6.84, "BEB on G₀W₀'s levels": 8.01}, {"member": "ReOCl (X = Cl)", "BEB on Hartree–Fock's levels": 8.9, "BEB on G₀W₀'s levels": 10.5}, {"member": "ReOBr (X = Br)", "BEB on Hartree–Fock's levels": 9.71, "BEB on G₀W₀'s levels": 11.3}, {"member": "ReO(NH2) (X = NH2, amido)", "BEB on Hartree–Fock's levels": 8.91, "BEB on G₀W₀'s levels": 10.5}, {"member": "ReO(NMe2) (X = NMe2, dimethylamido)", "BEB on Hartree–Fock's levels": 13.7, "BEB on G₀W₀'s levels": 16.1}, {"member": "ReO(OH) (X = OH, hydroxo)", "BEB on Hartree–Fock's levels": 7.95, "BEB on G₀W₀'s levels": 9.31}, {"member": "ReO(OMe) (X = OMe, methoxo)", "BEB on Hartree–Fock's levels": 10.3, "BEB on G₀W₀'s levels": 12.0}], "agreement": {"BEB on G₀W₀'s levels against BEB on Hartree–Fock's levels": {"on_each_member's_sign": {"agree": 9, "disagree": 0}, "on_each_pair's_order": {"agree": 35, "disagree": 0, "too_close_to_tell": 1}, "mean_difference": 1.59, "mean_absolute_difference_as_percent_of_the_mean_size": 17.4, "mean_absolute_difference_in_changes_between_members_as_percent_of_their_mean_size": 16.9}}}, {"quantity": "the mean static electronic polarisability, in Å³", "methods_and_checks": ["ωB97M-V without its VV10 term, in PySCF, with all electrons in x2c-TZVPPall and diffuse functions. The polarisability is the electronic part alone, from the dipole in small static fields. The check that follows covers only the members that are marked as within it. On 16 measured polarisabilities (of hydrides, halides, three metallocenes and OsO4), ωB97M-V is off by a mean of 0.31 Å³ (3.6%), which passes the limit of 6% that was set beforehand, as do its trends."], "members": [{"member": "Re(O)H (X = H)", "note": "The methods disagree on the spin of Re(O)H: the quintet is lower in PBE0-D3(BJ) and r²SCAN-D4, by up to 0.09 eV. The relaxed Re(O)H is taken as the triplet in every method.", "ωB97M-V": 7.79}, {"member": "Re(O)Me (X = Me)", "ωB97M-V": 9.64}, {"member": "ReOF (X = F)", "ωB97M-V": 6.99}, {"member": "ReOCl (X = Cl)", "ωB97M-V": 9.12}, {"member": "ReOBr (X = Br)", "ωB97M-V": 10.3}, {"member": "ReO(NH2) (X = NH2, amido)", "ωB97M-V": 9.23}, {"member": "ReO(NMe2) (X = NMe2, dimethylamido)", "ωB97M-V": 13.2}, {"member": "ReO(OH) (X = OH, hydroxo)", "ωB97M-V": 7.98}, {"member": "ReO(OMe) (X = OMe, methoxo)", "ωB97M-V": 10.2}]}]}